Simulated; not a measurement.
{"formula": "Na3LuSi2O7", "space_group": "P6_3/m", "property": "band gap", "method": {"name": "HSE06, without phonons or spin–orbit coupling, but for the values that name the coupling", "program": "dft", "known_error": "In our tests on crystals other than halides to which it gave 4 to 6 eV, HSE06 missed 14 measured band gaps by 0.4 eV on average, nearly always too narrow, and 28 edges of absorption by as much, either way."}, "structure": {"cell": {"a": 9.35, "c": 13.639}, "sites": [["Na", "2b", 0, 0, 0], ["Na", "2c", "1/3", "2/3", 0.25], ["Na", "2d", "2/3", "1/3", 0.25], ["Na", "12i", 0.0155, 0.3316, 0.0883], ["Lu", "2a", 0, 0, 0.25], ["Lu", "4f", "1/3", "2/3", 0.0188], ["Si", "12i", 0.0185, 0.3465, 0.6403], ["O", "6h", 0.421, 0.3203, 0.25], ["O", "12i", 0.0474, 0.8501, 0.1404], ["O", "12i", 0.1268, 0.6117, 0.1199], ["O", "12i", 0.1715, 0.4417, 0.5642]], "relaxed_in": "r²SCAN", "starting_structure": "a measured one from the Crystallography Open Database"}, "values": {"band_gap_eV": 5.68, "gap_type": "indirect, but nearly direct", "valence_top_at": "M", "conduction_bottom_at": "Γ", "least_direct_gap_eV": 5.71, "least_direct_gap_at": "Γ", "band_gap_with_spin_orbit_eV": 5.54}, "ground_state": {"method": "r²SCAN", "program": "dft", "energy_above_hull_meV_per_atom": 9, "band_gap_eV": 4.5, "magnetic_order": "none"}, "notes_on_the_results": {"notes": ["HSE06 with spin–orbit coupling wasn't run, since it would probably need more memory than a run is given here.", "The gap with spin–orbit coupling is HSE06's, less the 0.14 eV that the coupling takes from the gap in r²SCAN on this structure.", "In r²SCAN the coupling makes the gap direct."]}, "run_times": {"this_property": ["HSE06 single point with band energies (78 atoms, 2×2×2 k-mesh, bands at 2 k-points): 81 s on 32 vCPUs (Intel Xeon).", "r²SCAN+SOC single point with band energies (78 atoms, 18 k-points, with a search for the band edges over many further k-points): 3.5 min on 16 vCPUs (Intel Xeon).", "Together these used 99 vCPU-minutes.", "Of these, the runs added for a study of the band edges with spin–orbit coupling (methods run: r²SCAN+SOC) used 56 vCPU-minutes.", "A calculation may also rest on runs that weren't added for it."]}}